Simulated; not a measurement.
{"formula": "CdC6O4Cl2·3H2O", "space_group": "C2/c", "property": "band gap", "method": {"name": "HSE06, without phonons or spin–orbit coupling, but for the values that name the coupling", "program": "dft", "known_error": "In our tests on 150 semiconductors to which it gave 1 to 4 eV, HSE06 missed the measured gap by 0.3 eV on average, and was up to about 1 eV too narrow in ionic ones."}, "notes": ["HSE06's band edges were sought on its k-mesh, at points where the ground state's bands lie at or near their edges, and where its own levels pointed to a narrower gap. So a place that symmetry doesn't fix is usually taken from those bands, and is only rough.", "Coordinates of k are in the reciprocal axes of the conventional cell."], "values": {"band_gap_eV": 2.11, "gap_type": "indirect", "valence_top_at": "zone-boundary point k = (0.5, 0.5, −0.5)", "conduction_bottom_at": "zone-boundary point k = (0, 1, 0)", "least_direct_gap_eV": 2.25, "least_direct_gap_at": "near k = (0.33, 1, −0.17)", "band_gap_with_spin_orbit_eV": 2.11}, "structure": {"cell": {"a": 4.727, "b": 14.462, "c": 14.026, "beta": 91.37}, "sites": [["Cd", "4e", 0, 0.1089, 0.25], ["H", "8f", 0.1244, 0.2004, 0.7896], ["H", "8f", 0.1015, 0.4981, 0.8552], ["H", "8f", 0.1839, 0.0706, 0.6929], ["C", "8f", 0.0369, 0.3197, 0.4813], ["C", "8f", 0.0624, 0.2462, 0.4178], ["C", "8f", 0.2006, 0.325, 0.5655], ["O", "4e", 0, 0.8386, 0.25], ["O", "8f", 0.0995, 0.2331, 0.1533], ["O", "8f", 0.1644, 0.3837, 0.6298], ["O", "8f", 0.2155, -0.0065, 0.173], ["Cl", "8f", 0.2239, 0.4014, 0.0405]], "relaxed_in": "r²SCAN+rVV10", "starting_structure": "a measured one from the Crystallography Open Database"}, "ground_state": {"method": "r²SCAN+rVV10", "program": "dft", "energy_above_hull_meV_per_atom": 218, "band_gap_eV": 1.37, "magnetic_order": "none"}, "notes_on_the_results": {"notes": ["Spin–orbit coupling doesn't change the gap in r²SCAN on this structure, and so is taken not to change HSE06's.", "The remaining notes are on the crystal's structure and ground state.", "Its volume ends 5% smaller than in the measured structure from which it began. The calculation leaves out thermal and zero-point expansion."]}, "run_times": {"this_property": ["HSE06 single point with band energies (44 atoms, 45 k-points, bands at 7 k-points): 56 s on 32 vCPUs (AMD EPYC).", "r²SCAN single point, 2 runs (44 atoms): 7 s (24 k-points) and 19 s (80 k-points) on 16 vCPUs (AMD EPYC).", "r²SCAN single point with band energies, 3 runs (44 atoms, 24 k-points): from 14 s (bands at 56 k-points) to 15 s (bands at 48 k-points) on 16 vCPUs (AMD EPYC), summing to 43 s.", "r²SCAN+SOC single point with band energies (44 atoms, 24 k-points, with a search for the band edges over many further k-points): 32 s on 16 vCPUs (AMD EPYC).", "Together these used 57 vCPU-minutes.", "Of these, the runs added for a study of the band edges with spin–orbit coupling (methods run: r²SCAN, r²SCAN+SOC) used 27 vCPU-minutes.", "A calculation may also rest on runs that weren't added for it."]}}